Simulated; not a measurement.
{"formula": "Ni3Bi4", "space_group": "C2/m", "property": "orbital make-up of the electronic states", "method": {"name": "r²SCAN, with Löwdin's projections of the states", "program": "our DFT code", "known_error": "In our tests on 61 crystals, our DFT code and VASP agreed within 0.05 eV on a centre and 1 point on a share nine times in ten, but another choice of orbitals often changes a share by 10 to 60% of itself, and typically moves a centre by 0.1 eV, or by 0.3 for an early metal's d and 0.7 for a metal's p."}, "notes": ["Our DFT code projects the states on free atoms' orbitals, made orthogonal by Löwdin's method, and our own script averages over energy, so counts and shares are approximate.", "A shell's centre is the mean energy of the middle 80% of its filled states, over all its element's atoms, and its marks are the means around their 10% and 90% points. Its count includes its share of the bonds, so a formally empty shell has one too.", "Energies are from the Fermi level, and states are counted down to −12 eV, or −17 for Bi 6s and Bi 6p. A shell may have gaps between its marks, so its centre is a mean and needn't be a level. Weight in a distant band can pull a mark far out, and the centre too.", "Densities of states are of both spins, and are converged to about 5%, except beside narrow peaks and in dips. Those at the Fermi level are averaged over about 0.1 eV, so beside a steep edge they take in its tail.", "The rest of the states lies in shells that aren't named, such as most elements' outer s, or in no orbital, as between the atoms. Most metals' empty p shells aren't projected on, so their neighbours' counts and shares take in part of that weight.", "These states are calculated without spin–orbit coupling, which would split Bi 6p."], "caution": "The crystal's structure or ground state is in some doubt; see the notes after the results.", "values": {"filled_shells": {"Ni 3d": {"electrons_per_atom": 8.9, "centre_eV": -1.89, "lower_mark_eV": -3.1, "upper_mark_eV": -0.9}, "Bi 6s": {"electrons_per_atom": 1.9, "centre_eV": -11.13, "lower_mark_eV": -12.6, "upper_mark_eV": -6.4}, "Bi 6p": {"electrons_per_atom": 3.3, "centre_eV": -3.23, "lower_mark_eV": -6.2, "upper_mark_eV": -0.8}}, "states_at_the_fermi_level_per_eV_per_atom": 0.56, "mean_states_per_eV_per_atom_in_ranges_from_the_fermi_level": {"−1.5 to 0 eV": 0.98, "−0.3 to 0 eV": 0.55, "0 to 0.3 eV": 0.53, "0 to 1.5 eV": 0.44}, "shares_at_the_fermi_level_percent": {"Bi 6p": 46, "Ni 3d": 43, "Bi 6s": 5, "the rest": 5}, "states_at_the_fermi_level_per_eV_per_atom_of_its_element": {"Ni 3d": 0.56, "Bi 6s": 0.048, "Bi 6p": 0.45}}, "structure": {"cell": {"a": 12.878, "b": 4.038, "c": 6.937, "beta": 123.32}, "sites": [["Ni", "2a", 0, 0, 0], ["Ni", "4i", 0.2458, 0, 0.2422], ["Bi", "4i", 0.1305, 0, 0.7893], ["Bi", "4i", 0.3747, 0, 0.7035]], "relaxed_in": "r²SCAN", "starting_structure": "a calculated one from the Alexandria database"}, "ground_state": {"method": "r²SCAN", "program": "our DFT code", "energy_above_hull_meV_per_atom": 16, "magnetic_order": "none"}, "notes_on_the_results": {"notes": ["Within 1.5 eV of the Fermi level the density of states, per eV and atom and averaged over about 0.1 eV, is highest (2.36) at the lower end of that range. Within 1.5 eV of the Fermi level it is lowest (0.39) at +0.80 eV.", "The remaining notes are on the crystal's structure and ground state.", "The crystal's relaxation moved far from the starting structure."]}, "run_times": {"this_property": ["Our DFT code, r²SCAN single point with density of states (7 atoms, 9×9×9 k-mesh, 17×17×17 k-mesh for the density of states): 58 s on 16 vCPUs (AMD EPYC)."]}}